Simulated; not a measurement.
{"formula": "YMgCu4", "space_group": "F-43m", "property": "dilute substitutional solute", "of": {"solute": "Mo"}, "method": {"name": "r²SCAN supercell, relaxed in a fixed cell and corrected for its strain", "program": "dft", "known_error": "In pure non-magnetic metals, plain r²SCAN missed 22 measured heats of solution by 0.13 eV on average and up to 0.5, 32 changes of volume by 0.6 Å³ and up to 3.8, with transition metals' the worst, and 18 bindings with a vacancy by 0.07 eV and up to 0.2, and all three heats at saturation were 0.3 to 0.7 eV too high; no compound was checked."}, "notes": ["One atom of Mo took the place of one of Cu or Mg or Y in a supercell of 48 atoms that repeats every 10.1 Å, and the atoms were relaxed in the fixed cell. Each of three unlike sites was calculated."], "values": {"replaces": "Cu", "heat_of_solution_from_its_element_eV": 1.4, "chemical_potential_of_the_replaced_atom_for_that_heat_from_its_element_eV": -0.24, "heat_of_solution_at_saturation_eV": 1.4, "change_of_volume_Å3_per_solute_atom": 6.4, "solute_moment_μB": 0.7}, "structure": {"cell": {"a": 7.169}, "sites": [["Y", "4a", 0, 0, 0], ["Mg", "4c", 0.25, 0.25, 0.25], ["Cu", "16e", 0.6236, 0.6236, 0.6236]], "relaxed_in": "r²SCAN", "starting_structure": "a calculated one from the Materials Project"}, "ground_state": {"method": "r²SCAN", "program": "dft", "energy_above_hull_meV_per_atom": 0, "magnetic_order": "none"}, "notes_on_the_results": {"notes": ["Its heat of solution on Cu is 1.40 eV, counted from bcc Mo (space group Im-3m). That is for the growth of the host that favours the solute most, with a chemical potential, counted from the element at 0 K, of −0.24 eV for Cu, in equilibrium with solid Y₂MgCu₂ from the Materials Project and solid Y₅Mg₁₃Cu₅ from the Materials Project. The heat would be 1.71 eV on Mg and 2.08 eV on Y, in the growth that favours each. So those differences needn't be site preferences. The Mo prefers the site of Cu to that of Mg by 0.57 eV where the host is grown poorest in Cu, the site of Cu to that of Mg by 0.21 eV where it is poorest in Mg, and the site of Cu to that of Mg by 0.30 eV where it is poorest in Y. None of the compounds of Mo that were calculated would form first in that growth, so the heat at saturation is the same. The higher the heat at saturation, the less dissolves.", "With the Mo on Cu, relaxing moves the nearest atoms: 6 Cu by 0.03 Å outwards on average; 3 Mg by 0.01 Å inwards; 3 Y by 0.05 Å outwards. The Mo stays on the site, and as nearest neighbours has 6 Cu at 2.55 to 2.58 Å, 3 Mg at 2.96 Å and 3 Y at 3.03 Å. By the cell's stress and the host's bulk modulus, each atom of Mo would swell the crystal by 6.4 Å³, or 42% of a mean atom's volume. For the fixed cell's strain, 0.01 eV has been taken off its energy there. The Mo has a moment of 0.73 μB. A real solute's may fluctuate or be screened, which this calculation can't show, and its size and heat depend on it. The cell has a net moment of 1.05 μB, along the solute's.", "On Mg the Mo would change the volume by −2.2 Å³, has a moment of 2.23 μB, and has 12 Cu at 2.96 Å and 4 Y at 3.05 Å. On Y it would change the volume by −11.0 Å³, has a moment of 2.02 μB, and has 12 Cu at 2.92 Å and 4 Mg at 2.93 Å.", "No site between the atoms was calculated. Each cell was relaxed again after the Mo had been pushed 0.3 Å off its place, so that no symmetry could hold it. That gained no more than 0.02 eV. A lower form may still have been missed. Zero-point motion and the entropy of vibrations are left out."]}, "run_times": {"this_property": ["Choice of a supercell: 3 s on 16 vCPUs (AMD EPYC).", "r²SCAN single point, 3 runs (6 atoms, 12×12×12 k-mesh): 17 to 19 s each on 4 vCPUs (Intel Xeon), summing to 53 s.", "r²SCAN single point, 6 runs (48 atoms, spin-polarised): from 44 s (3×3×3 k-mesh) to 5.0 min (6×6×6 k-mesh) on 16 vCPUs (Intel Xeon), summing to 12 min.", "r²SCAN relaxation in a fixed cell, 12 runs (48 atoms, 3×3×3 k-mesh): from 20 s (4 steps) to 18 min (spin-polarised, 5 steps) on 16 vCPUs (Intel Xeon), summing to 40 min.", "Together these used 14 vCPU-hours.", "Its runs, timed or not, include those on the perfect crystal, but not any shared ones behind its elements' energies and its competing phases."]}}